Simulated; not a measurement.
{"material": "P6₃/mcm Zr₅Si₃(10-10) on Fm-3m Al(110)", "family": "joints between two conductors", "design": {"substrate": "Al", "film": "Zr5Si3", "fit": 1}, "method": "One abrupt interface between two stoichiometric slabs in vacuum, at 0 K, with the film strained to the substrate. Indices are on the axes of each space group's standard setting. Each crystal was relaxed beforehand in r²SCAN+rVV10 in VASP. The learned potential PET-MAD ranked its faces and endings, and with D3 chose the arrangement, and but for magnetic metals and some other magnets set the film's thinning and inner displacements and each slab's far face, which DFT holds as they are. r²SCAN+rVV10 in our DFT code (PAW, 480 eV, dipole correction) relaxed up to 6 Å on each side of the interface, and the same atoms of each slab alone, for up to three pairs of endings. The values are those of the pair with the highest work of separation less the cost of its two cuts, which is the potential's less what the bare slabs gain in DFT.", "check_against_measurements": {"summary": "The works were compared with published values for 30 pairs. The 6 pairs of solid elements, whose values rest on estimated surface energies, were 0.27 J/m² off (root mean square), but the 24 of a metal on a carbide, nitride or boride, mostly measured as liquid drops and then raised by 28% (the median by which the solid metals' calculated surface energies exceed their liquids' measured surface tensions), were 1.3 J/m² too high on average, and their differences hardly beat predicting none (1.15 against 1.26 J/m²). The work functions of 41 faces, nearly all of elements, were 0.31 eV off, and 0.11 eV too low on average. Works between other compounds, and the distance, are unchecked. About a fifth of the library was added after this comparison: most of its magnets, ordered alloys and semimetals, every crystal of over 24 atoms, and those with Pr, Nd or a noble gas.", "properties": {"work of separation": {"bar": "missed, with an error in a change of 1.18 J/m², against a bar of 0.45 and 1.44 for predicting no change", "least_change_taken_as_resolved": "1.45 J/m²"}, "contact potential": {"bar": "missed, with an error in a change of 0.41 eV, against a bar of 0.30 and 0.82 for predicting no change", "least_change_taken_as_resolved": "0.45 eV"}}}, "warnings": ["Nothing tests how far the two crystals would react in time, or whether this interface could be grown. Other faces, endings or oxygen contents can give very different values."], "caution": "Some of these results are doubtful; see the notes after them.", "substrate": {"formula": "Al", "space_group": "Fm-3m", "lattice_lengths_A": [3.978, 3.978, 3.978], "face": "(110)", "cells_in_the_ending": 1, "outer_planes_before_relaxing": "Al, Al at 1.4 Å, Al at 2.8 Å", "bare_work_function_eV": 4.2}, "film": {"formula": "Zr5Si3", "space_group": "P6_3/mcm", "lattice_lengths_A": [7.985, 7.985, 5.552], "face": "(10-10)", "cells_in_the_ending": 1, "outer_planes_before_relaxing": "Zr₂, Zr₂ at 0.5 Å, Si₂ at 0.9 Å, Si₂ at 2.5 Å", "on_the_relaxed_bare_face": "each element's outermost atom lies at a depth of 0.0 Å for Zr and 0.5 Å for Si", "note": "The lattice lengths are the unstrained crystal's, and the bare levels the strained film's.", "bare_work_function_eV": 3.52}, "fit": "1 cell of Zr₅Si₃(10-10) on 4 of Al(110), with [0001] along [1-10], in 44.8 Å² and 68 atoms; the film is strained by +1.3% and −0.4% in the plane and −0.1% along its normal", "values": {"work_of_separation_J_per_m2": 3.2, "shortest_distance_across_A": 2.53, "contact_potential_eV": -0.68}, "standard_errors": {}, "definitions": {"work_of_separation_J_per_m2": "The energy to part the interface into two relaxed slabs, with the film still strained.", "shortest_distance_across_A": "The shortest distance between an atom of the substrate and one of the film.", "contact_potential_eV": "The film's work function less the substrate's, on the bare faces that join."}, "search": ["the learned potential PET-MAD, with D3's dispersion, relaxed 30 placings of 3 pairs of endings, and has a work of separation of 3.47 J/m² for this one", "Zr₅Si₃ ends, before relaxing and in one cell of its face, in Zr₂, Zr₂ at 0.5 Å, Si₂ at 0.9 Å, Si₂ at 2.5 Å"], "other_endings": ["in the same DFT with Zr₅Si₃ ending in Zr₂Si₂, Zr₂ at 1.8 Å, Zr₂ at 2.3 Å, Si₂ at 2.7 Å, which ranks 0.32 J/m² behind: contact potential −0.46 eV and work of separation 2.91 J/m², with a bare work function of 3.75 eV for Zr₅Si₃ and Si–Al nearest across (its joined cell's furthest atom, of Al, moved 0.52 Å)", "in the same DFT with Zr₅Si₃ ending in Si₂, Zr₂ at 0.4 Å, Zr₂ at 0.9 Å, Zr₂Si₂ at 2.7 Å, which ranks 0.74 J/m² behind: contact potential +0.23 eV and work of separation 2.45 J/m², with a bare work function of 4.43 eV for Zr₅Si₃ and Si–Al nearest across (its joined cell's furthest atom, of Al, moved 0.50 Å)"], "bonding": "shortest distance across 2.53 Å (Si–Al, the film's atom first); contacts within 1.17 times their covalent radii and 0.7 Å of both atoms' shortest: Si–Al 4.5 per nm² at 2.53 Å, Zr–Al 31.3 per nm² at 2.70–3.12 Å", "structure": {"cell_A": [[5.625, 0.0, 0.0], [0.0, 7.956, 0.0], [0.0, 0.0, 38.4]], "symbols": "Al Al Al Al Al Al Al Al Al Al Al Al Al Al Al Al Al Al Al Al Al Al Al Al Al Al Al Al Al Al Al Al Al Al Al Al Zr Zr Si Si Zr Zr Zr Zr Si Si Si Si Zr Zr Zr Zr Zr Zr Si Si Zr Zr Zr Zr Si Si Si Si Zr Zr Zr Zr", "substrate_atoms": 36, "positions_from_the_learned_potential_A": [[5.63, 0.0, 6.65], [1.41, 1.99, 7.97], [0.0, 3.98, 9.44], [1.41, 1.99, 10.81], [0.0, 0.0, 12.25], [1.41, 1.99, 13.51], [5.63, 7.7, 15.25], [1.41, 1.98, 16.03], [0.01, 0.94, 17.93], [5.63, 3.98, 6.65], [1.41, 5.97, 7.97], [0.0, 7.95, 9.44], [1.41, 5.96, 10.81], [0.0, 3.98, 12.25], [1.41, 5.97, 13.65], [5.62, 4.24, 15.32], [1.41, 5.94, 17.15], [5.62, 3.9, 18.43], [2.81, 0.0, 6.65], [4.22, 1.99, 7.97], [2.81, 3.98, 9.44], [4.22, 1.99, 10.81], [2.81, 0.0, 12.25], [4.22, 1.99, 13.51], [2.81, 7.66, 15.35], [4.22, 1.98, 16.04], [2.81, 0.03, 18.42], [2.81, 3.98, 6.65], [4.22, 5.97, 7.97], [2.81, 7.95, 9.44], [4.22, 5.96, 10.81], [2.81, 3.98, 12.25], [4.22, 5.97, 13.65], [2.81, 4.2, 15.23], [4.22, 5.94, 17.14], [2.81, 3.0, 17.94], [5.62, 3.78, 31.75], [2.81, 0.15, 31.75], [5.62, 1.07, 31.75], [2.81, 2.87, 31.75], [0.0, 6.95, 30.1], [2.81, 4.94, 30.1], [1.41, 1.97, 29.48], [4.22, 1.97, 29.48], [2.81, 7.5, 29.16], [0.0, 4.4, 29.16], [0.0, 0.41, 27.61], [2.82, 3.53, 27.61], [1.41, 5.95, 27.23], [4.22, 5.95, 27.23], [2.81, 0.96, 26.68], [0.0, 2.98, 26.68], [0.0, 7.91, 24.93], [2.81, 3.98, 24.93], [0.0, 5.07, 24.93], [2.81, 6.82, 24.93], [5.62, 2.94, 23.23], [2.82, 0.99, 23.22], [1.41, 5.95, 22.66], [4.22, 5.95, 22.66], [2.81, 3.53, 22.21], [5.62, 0.41, 22.21], [5.62, 4.37, 20.88], [2.82, 7.52, 20.88], [1.41, 1.97, 20.28], [4.22, 1.97, 20.28], [2.81, 5.02, 19.76], [5.62, 6.87, 19.76]], "relaxed_positions_A": [[5.63, 0.0, 6.65], [1.41, 1.99, 7.97], [0.0, 3.98, 9.44], [1.41, 1.99, 10.81], [0.0, 0.0, 12.25], [1.41, 1.99, 13.59], [5.63, 7.7, 15.32], [1.41, 1.98, 16.14], [0.0, 0.89, 17.99], [5.63, 3.98, 6.65], [1.41, 5.97, 7.97], [0.0, 7.95, 9.44], [1.41, 5.96, 10.81], [0.0, 3.98, 12.25], [1.41, 5.96, 13.7], [5.63, 4.22, 15.38], [1.41, 5.95, 17.21], [5.63, 3.85, 18.4], [2.81, 0.0, 6.65], [4.22, 1.99, 7.97], [2.81, 3.98, 9.44], [4.22, 1.99, 10.81], [2.81, 0.0, 12.25], [4.22, 1.99, 13.59], [2.81, 7.7, 15.39], [4.22, 1.98, 16.15], [2.81, 0.09, 18.41], [2.81, 3.98, 6.65], [4.22, 5.97, 7.97], [2.81, 7.95, 9.44], [4.22, 5.96, 10.81], [2.81, 3.98, 12.25], [4.22, 5.96, 13.7], [2.81, 4.21, 15.32], [4.22, 5.95, 17.21], [2.81, 3.06, 18.0], [5.62, 3.79, 31.8], [2.81, 0.16, 31.8], [5.62, 1.07, 31.81], [2.81, 2.88, 31.81], [0.0, 6.95, 30.15], [2.81, 4.94, 30.15], [1.41, 1.97, 29.54], [4.22, 1.97, 29.54], [2.81, 7.5, 29.21], [0.0, 4.4, 29.21], [0.0, 0.41, 27.67], [2.82, 3.53, 27.66], [1.41, 5.95, 27.29], [4.22, 5.95, 27.29], [2.81, 0.96, 26.74], [-0.0, 2.98, 26.74], [0.0, 7.91, 24.98], [2.81, 3.99, 24.98], [0.0, 5.07, 24.98], [2.81, 6.83, 24.98], [5.63, 2.95, 23.28], [2.81, 0.99, 23.28], [1.41, 5.95, 22.69], [4.22, 5.95, 22.69], [2.81, 3.52, 22.28], [5.63, 0.43, 22.28], [5.63, 4.36, 20.89], [2.81, 7.54, 20.89], [1.41, 1.97, 20.31], [4.22, 1.97, 20.31], [2.81, 5.03, 19.84], [5.63, 6.87, 19.84]], "largest_force_eV_per_A": 0.017}, "notes_on_the_results": {"warnings": ["In the joined cell, through much of the slab of Al, some distances between neighbours have changed by about 0.4 Å beyond any strain, so it may no longer have the structure that is named."]}, "run_times": ["structure search with the learned potential PET-MAD and D3 (68 atoms): 135 s on 16 vCPUs (AMD EPYC).", "r²SCAN+rVV10 relaxation of a slab in our DFT code, 7 runs (32 to 68 atoms): 39 to 129 s each on 16 vCPUs (AMD EPYC, Intel Xeon).", "r²SCAN+rVV10 single point of a slab in our DFT code, 7 runs (32 to 68 atoms): 10 to 123 s each on 16 vCPUs (AMD EPYC, Intel Xeon)."]}